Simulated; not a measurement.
{"material": "amorphous Si₉₅Zr₅ oxynitride with 40% N", "nominal_atomic_percent": {"N": 25.0, "O": 37.5, "Si": 35.63, "Zr": 1.88}, "how_its_cells_were_made": "The learned potential PET-MAD-S 1.6 cooled 6 melts of about 104 atoms (starting temperature 3800 to 4100 K) at 84 to 90 K/ps, with its pressure corrected to DFT's, to 45% of their starting temperature, and then to 300 K in a few ps. VASP, in r²SCAN+rVV10 without spin, then relaxed each glass's atoms and volume at 0 K. Springs kept the hot anions from pairing. So fast a quench leaves more disorder than a real glass has, and the composition may really crystallise or unmix.", "cell": "Number 2 of 6. One cell's values scatter about the glass's.", "atoms_in_the_cell": {"N": 26, "O": 39, "Si": 37, "Zr": 2}, "structure": {"method": "A learned potential's quench, last relaxed in r²SCAN+rVV10 by our DFT code.", "cubic_cell_side_angstrom": 11.466, "positions_angstrom": {"N": [[0.62, 4.51, 4.59], [0.18, 2.24, 3.72], [8.63, 3.45, 7.77], [9.03, 1.74, 9.91], [11.21, 3.38, 10.99], [3.88, 5.94, 6.06], [2.14, 3.66, 9.12], [4.51, 10.24, 8.38], [6.22, 7.95, 4.78], [5.66, 4.43, 5.13], [8.84, 6.13, 7.17], [1.25, 7.9, 10.67], [0.88, 10.39, 9.32], [6.39, 5.06, 8.13], [11.32, 2.61, 8.59], [9.97, 1.5, 6.87], [8.59, 5.71, 1.06], [7.44, 3.67, 2.93], [9.49, 3.83, 5.17], [6.87, 10.31, 6.42], [10.67, 1.12, 0.88], [5.64, 8.54, 1.95], [1.48, 2.42, 6.44], [10.19, 4.51, 2.47], [6.35, 9.49, 10.82], [8.57, 5.94, 9.62]], "O": [[2.06, 10.17, 0.34], [10.96, 6.08, 0.03], [7.22, 0.36, 8.34], [1.18, 9.3, 2.69], [3.11, 6.11, 8.62], [1.32, 7.15, 4.17], [5.96, 11.17, 1.49], [3.62, 10.34, 2.46], [10.43, 6.44, 5.09], [10.97, 7.19, 2.29], [7.73, 5.77, 4.84], [1.22, 6.19, 6.62], [8.19, 8.48, 8.47], [2.74, 8.19, 7.3], [4.34, 9.5, 5.76], [10.94, 9.88, 0.19], [8.51, 10.65, 0.79], [6.81, 0.67, 10.89], [10.57, 7.66, 9.15], [3.2, 1.37, 8.42], [2.18, 7.14, 1.67], [1.53, 0.42, 2.33], [3.05, 3.47, 4.56], [5.84, 10.48, 3.91], [6.28, 2.54, 9.19], [5.08, 0.86, 6.7], [0.31, 5.43, 9.25], [5.45, 8.01, 7.61], [7.49, 1.7, 5.94], [6.02, 5.96, 2.88], [2.48, 10.99, 6.94], [2.55, 5.62, 11.08], [4.5, 4.3, 10.03], [4.03, 7.86, 11.33], [3.89, 3.49, 7.02], [6.47, 6.89, 11.3], [6.92, 4.4, 10.79], [10.49, 11.1, 2.69], [8.75, 2.95, 0.75]], "Si": [[10.73, 3.76, 3.88], [0.51, 3.84, 9.55], [10.07, 10.94, 1.07], [6.68, 0.49, 6.7], [0.89, 9.62, 10.79], [5.21, 10.17, 2.47], [2.56, 7.18, 0.09], [0.57, 6.1, 5.14], [9.67, 2.31, 8.46], [3.09, 4.94, 9.71], [6.69, 4.78, 3.88], [10.26, 5.96, 1.48], [8.82, 2.62, 6.21], [9.13, 7.19, 8.58], [2.72, 6.58, 7.12], [0.01, 0.98, 2.5], [5.97, 4.1, 9.49], [4.12, 9.0, 7.29], [1.21, 11.13, 7.96], [0.18, 1.59, 7.2], [4.07, 4.28, 5.59], [1.48, 3.06, 4.81], [9.94, 2.31, 11.35], [8.58, 4.13, 1.84], [7.35, 1.43, 9.63], [5.6, 8.2, 0.19], [5.98, 7.5, 3.22], [6.95, 10.79, 0.28], [7.67, 5.82, 11.08], [9.18, 5.55, 5.59], [3.91, 0.14, 7.6], [1.02, 7.69, 2.68], [0.05, 6.77, 10.14], [5.89, 9.57, 5.25], [2.67, 2.76, 7.76], [8.08, 5.0, 8.23], [2.1, 10.42, 1.94]], "Zr": [[6.58, 9.61, 8.57], [5.97, 6.26, 6.37]]}}, "density": {"method": "The volume that VASP's r²SCAN+rVV10 gave after the learned potential's quench.", "known_error": "It was 4% from the measured density (root mean square) in 45 oxide glasses and dense films.", "caution": "Some of these results are doubtful; see the notes after them.", "g_per_cm3": 2.43, "notes_on_the_results": {"caution": ["In this cell, 7.9% of the volume lies over 2.2 Å from any atom, where another cell of this glass has 2%. Such holes can put the density, the conductivity and the dielectric constants far under a dense film's."]}}, "thermal_conductivity": {"method": "Calculated by the harmonic theory of Allen and Feldman, in r²SCAN+rVV10 without spin, by our plane-wave PAW DFT code. That relaxed the cell's atoms again at its volume, to 0.003 eV/Å, and found its force constants by perturbation theory, at 500 eV and Γ. They were interpolated to 4×4×4 wavevectors. The long-ranged forces of the Born charges are left out in this cell, where the filled and empty levels at that k-point, which may be a defect's, lie within 0.5 eV, and the levels there are smeared by 0.05 eV. A mode's diffusivity sums its couplings to the others by the heat flux, and we gave that sum's delta function a Gaussian's standard deviation of 1.5 meV, which is four spacings of the lower half of the modes. The modes have Bose–Einstein statistics, and the structure is frozen at every temperature. Anharmonicity, the long free paths of sound waves, any electrons' heat and a film's interfaces are left out.", "known_error": "It usually reads low, and it failed its check on films. For about 55 bulk oxide glasses at room temperature, it gave a median 0.8 of the measured value, and 0.65 to 1.1 for eight in ten. About a quarter of those were measured as diffusivities, which we multiplied by our own heat capacities. For 19 oxide and nitride films the median was 0.8 too, but that range was 0.5 to 1.6, and it predicted the changes between one laboratory's films no better than assuming none. In–Zn and In–Ga–Zn oxides read 0.45 to 0.75, and no oxide of Hf or Zr could be checked. Other temperatures are nearly unchecked, and the cold values can be much lower still, as Si₃N₄'s was at 100 K.", "at_300_k_w_per_m_k": 0.851, "along_x_y_and_z_at_300_k_w_per_m_k": [0.955, 0.802, 0.796], "by_temperature_w_per_m_k": {"100 K": 0.4, "150 K": 0.576, "200 K": 0.7, "250 K": 0.787, "300 K": 0.851, "400 K": 0.935, "500 K": 0.985, "600 K": 1.02}}, "run_times": ["r²SCAN+rVV10 relaxation, perturbation theory and Allen–Feldman sums in our DFT code (104 atoms): 587 s on 16 vCPUs (AMD EPYC)."]}